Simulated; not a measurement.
{"formula": "Sc2ZrTe4", "space_group": "C2/m", "property": "band gap", "method": {"name": "HSE06, without phonons or spin–orbit coupling, but for the values that name the coupling", "program": "dft", "known_error": "In our tests HSE06 closed several narrow gaps, of up to 0.3 eV, and an optical one of 0.75 eV. A zero can also be false where the real crystal has a lower symmetry."}, "notes": ["The calculation keeps the crystal's symmetry, so it could miss a gap that needs orbitals or charges to order, or atoms to pair."], "values": {"band_gap_eV": 0.0, "band_gap_with_spin_orbit_eV": 0.0}, "structure": {"cell": {"a": 15.035, "b": 4.109, "c": 7.269, "beta": 118.51}, "sites": [["Sc", "4i", 0.248, 0, 0.2263], ["Zr", "2a", 0, 0, 0], ["Te", "4i", 0.1177, 0, 0.7788], ["Te", "4i", 0.3733, 0, 0.6983]], "relaxed_in": "r²SCAN+rVV10", "starting_structure": "a calculated one from the Alexandria database"}, "ground_state": {"method": "r²SCAN+rVV10", "program": "dft", "energy_above_hull_meV_per_atom": 30, "band_gap_eV": 0.0, "band_gap_with_spin_orbit_eV": 0.0, "magnetic_order": "none"}, "notes_on_the_results": {"notes": ["The valence and conduction bands overlap, by at least 0.36 eV.", "When HSE06 is made self-consistent with spin–orbit coupling, any gap is still under 0.05 eV."]}, "run_times": {"this_property": ["HSE06 single point with band energies (7 atoms, 80 k-points, bands at 7 k-points): 25 s on 16 vCPUs (AMD EPYC).", "HSE06+SOC single point with band energies (7 atoms, 80 k-points, bands at 3 k-points): 3.6 min on 16 vCPUs (AMD EPYC).", "Together these used 65 vCPU-minutes."]}}